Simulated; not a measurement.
{"formula": "Mg4Te3Se", "space_group": "R3m", "property": "electric field gradients and quadrupole couplings", "method": {"name": "r²SCAN+rVV10", "program": "dft", "known_error": "In our tests on 74 crystals, 83 quadrupole couplings of various elements lay typically 10% from the measured ones, and within 25% four times in five, though small ones can be far off."}, "notes": ["The gradients are for atoms at rest. Vzz is the tensor's principal value of largest size. A coupling is the size of eQVzz/h, for the isotope's tabulated quadrupole moment Q (Stone, IAEA, INDC(NDS)-0833, 2021). A site's number counts its element's sites in the structure's order.", "Spin–orbit coupling is left out, which can move the gradients at and beside Te. In our tests it moved some heavy elements' by next to nothing, and Bi's in Bi₂Se₃ by over half.", "The remaining notes are on the crystal's structure and ground state.", "The gap in r²SCAN+rVV10 is typically 20 to 30% too narrow, by our tests.", "With spin–orbit coupling a gap in r²SCAN+rVV10 is usually too narrow, so it needn't be nearer the real one than the gap without."], "caution": "The crystal's structure or ground state is in some doubt; see the notes after the results.", "structure": {"cell": {"a": 4.46, "c": 43.801}, "sites": [["Mg", "3a", 0, 0, 0], ["Mg", "3a", 0, 0, 0.247], ["Mg", "3a", 0, 0, 0.4941], ["Mg", "3a", 0, 0, 0.741], ["Te", "3a", 0, 0, 0.1835], ["Te", "3a", 0, 0, 0.4305], ["Te", "3a", 0, 0, 0.9364], ["Se", "3a", 0, 0, 0.6824]], "relaxed_in": "r²SCAN+rVV10", "starting_structure": "a calculated one from the Alexandria database"}, "values": {"sites": {"Mg1": {"Vzz_1e21_V_per_m2": 0.11, "asymmetry": 0.0, "Vzz_axis": "along c (towards a neighbouring Te)", "isotope": "25Mg", "quadrupole_coupling_size_MHz": 0.529, "highest_NQR_line_MHz": 0.159}, "Mg2": {"Vzz_1e21_V_per_m2": 0.044, "asymmetry": 0.0, "Vzz_axis": "along c (towards a neighbouring Te)", "isotope": "25Mg", "quadrupole_coupling_size_MHz": 0.212, "highest_NQR_line_MHz": 0.064}, "Mg3": {"Vzz_1e21_V_per_m2": 0.041, "asymmetry": 0.0, "Vzz_axis": "along c (towards a neighbouring Te)", "isotope": "25Mg", "quadrupole_coupling_size_MHz": 0.199, "highest_NQR_line_MHz": 0.06}, "Mg4": {"Vzz_1e21_V_per_m2": -0.39, "asymmetry": 0.0, "Vzz_axis": "along c (towards a neighbouring Se)", "isotope": "25Mg", "quadrupole_coupling_size_MHz": 1.86, "highest_NQR_line_MHz": 0.557}, "Te1": {"Vzz_1e21_V_per_m2": 3.21, "asymmetry": 0.0}, "Te2": {"Vzz_1e21_V_per_m2": 3.38, "asymmetry": 0.0}, "Te3": {"Vzz_1e21_V_per_m2": 3.19, "asymmetry": 0.0}, "Se": {"Vzz_1e21_V_per_m2": -5.29, "asymmetry": 0.0}}}, "ground_state": {"method": "r²SCAN+rVV10", "program": "dft", "energy_above_hull_meV_per_atom": 26, "magnetic_order": "none"}, "notes_on_the_results": {"notes": ["The remaining notes are on the crystal's structure and ground state.", "Another structure of this formula, one from the Materials Project in space group P-4m2, lies 7 meV per atom below the crystal."]}, "run_times": {"this_property": ["r²SCAN+rVV10 single point with electric field gradients (8 atoms, 169 k-points): 31 s on 4 vCPUs (Intel Xeon)."]}}